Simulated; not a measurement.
{"formula": "Tl2HgSnTe4", "space_group": "I-42m", "property": "Pockels effect", "method": {"name": "r²SCAN perturbation theory for χ⁽²⁾, the Raman tensors and the Born charges, and r²SCAN+rVV10 finite displacements for the vibrations at Γ, in a clamped cell at 0 K and at low optical frequency", "program": "The DFT code, with our own scripts for combining those by Veithen, Gonze and Ghosez's formula", "known_error": "The error of these figures isn't known, since our tests against measurement counted no such run."}, "notes": ["The values leave out spin–orbit coupling."], "caution": "Some of these results are doubtful; see the notes after them.", "structure": {"cell": {"a": 8.491, "c": 7.223}, "sites": [["Tl", "4c", 0, 0.5, 0], ["Hg", "2a", 0, 0, 0], ["Sn", "2b", 0, 0, 0.5], ["Te", "8i", 0.1819, 0.1819, 0.2606]], "relaxed_in": "r²SCAN+rVV10", "starting_structure": "a measured one from the Crystallography Open Database"}, "values": {"largest_r_pm_per_V": null, "largest_n3r_pm_per_V": null, "largest_n3r_over_the_permittivity_along_the_field_pm_per_V": null}, "ground_state": {"method": "r²SCAN+rVV10", "program": "dft", "energy_above_hull_meV_per_atom": 0, "magnetic_order": "none"}, "notes_on_the_results": {"notes": ["This run failed a check, so its figures are only in these notes, as calculated, and aren't given as values. In r²SCAN+rVV10 the gap is only 0.22 eV, under our limit of 0.3 eV, below which a response of third order may be far off. In r²SCAN+rVV10 the least direct gap is only 0.62 eV, under our limit of 0.7 eV, below which a response of third order depends strongly on the gap, and may not be converged.", "The electrons' response keeps r²SCAN's own gap, which is about 0.6 eV on its k-mesh, though a mesh can miss the band edges. The cell is clamped, as above its acoustic resonances, so the part that a piezoelectric strain adds is left out.", "r in pm/V, with its electrons' and its ions' parts in brackets, and x, y and z along a, b and c: r₄₁ = +4.32 (+2.52, +1.80), r₆₃ = +1.63 (+2.97, −1.35), and symmetry gives the rest.", "The largest coefficient for any polarisation of the light and direction of the field is 4.40 pm/V, for light polarised at θ = 46° from z and φ = 45° from x, and a field at θ = 79° from z and φ = 45° from x. The clamped permittivity along that field is 27.8.", "Of that coefficient, taken as positive, the electrons give +2.76 pm/V and the ions +1.63. The ions' largest parts come from the vibrations at 43 cm⁻¹ (−3.72 pm/V, with its kinetic energy 42% on Tl, 34% on Te and 23% on Sn), 73 cm⁻¹ (+3.67 pm/V, with 81% on Te) and 24 cm⁻¹ (+1.28 pm/V, with 64% on Tl, 24% on Hg and 11% on Te). An assumed error of 0.06 eV/Å² in the force constants could change the largest r by about 0.54 pm/V.", "The electrons' refractive index n at low frequency is 3.584 for light polarised across c and 3.897 along it. A field E changes the refractive index n by −n³rE/2.", "The product n³r reaches 229 pm/V, for about the same light and field as r.", "The ratio of n³r to the clamped permittivity along the field reaches 8.32 pm/V, for about the same light and field as r.", "The remaining notes are on the crystal's structure and ground state.", "In r²SCAN+rVV10, a gap as narrow as this crystal's is often half the real one, or less."]}, "run_times": {"this_property": ["r²SCAN DFPT Raman tensors and χ⁽²⁾ with their ground state (8 atoms, 4×4×4 k-mesh, 8×8×8 k-mesh for the density and further k-points of its own for the field's response): 16 min on 16 vCPUs (AMD EPYC).", "r²SCAN+rVV10 finite-difference Γ-point phonons with their ground state, 2 runs (8 atoms): 60 s (144 k-points) and 3.2 min (576 k-points) on 16 vCPUs (AMD EPYC).", "r²SCAN DFPT permittivity and Born charges with their ground state (8 atoms, 144 k-points, 504-point k-mesh for the density and further k-points of its own for the field's response): 35 min on 4 vCPUs (AMD EPYC 7R43).", "Together these used 7.7 vCPU-hours."]}}